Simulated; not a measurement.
{"formula": "LaNiPdAl5", "space_group": "Imm2", "property": "Bader charges", "method": {"name": "r²SCAN, with Bader's analysis of the density", "program": "our DFT code", "known_error": "In our tests on over 100 crystals, our DFT code's and VASP's mean charges of an element differed by 0.01 e in the median, and by about 0.3 e at most, in perchlorates, where our DFT code's match a calculation with all the electrons."}, "notes": ["Sites are numbered by element in the order of the structure's list, and are given only where an element's atoms differ by 0.05 e or more.", "A Bader charge is not an oxidation state: in a salt it's usually smaller, and in an alloy it also counts how the atoms share the space.", "Our own script averages the atoms' charges, and gives any maximum of the density on a bond between two like atoms of a non-metal or metalloid to those atoms.", "Electrons between the atoms, as in an electride, count as an atom's unless the density has a maximum there."], "values": {"mean_charges_e": {"La": 1.47, "Ni": -3.46, "Pd": -3.61, "Al": 1.12}, "charges_of_unlike_sites_e": {"Al1": 1.27, "Al2": 1.09, "Al3": 1.07}, "mean_basin_volumes_Å3": {"La": 22.7, "Ni": 28.4, "Pd": 32.9, "Al": 11.7}}, "structure": {"cell": {"a": 4.069, "b": 7.15, "c": 9.798}, "sites": [["La", "2a", 0, 0, 0], ["Ni", "2b", 0, 0.5, 0.2449], ["Pd", "2b", 0, 0.5, 0.7693], ["Al", "2b", 0, 0.5, 0.0131], ["Al", "4d", 0, 0.1829, 0.6642], ["Al", "4d", 0, 0.1951, 0.3506]], "relaxed_in": "r²SCAN", "starting_structure": "a calculated one from the Open Quantum Materials Database"}, "ground_state": {"method": "r²SCAN", "program": "our DFT code", "energy_above_hull_meV_per_atom": 4, "magnetic_order": "none"}, "run_times": {"this_property": ["Our DFT code, r²SCAN single point with Bader charges (8 atoms, 640 k-points): 33 s on 4 vCPUs (AMD EPYC)."]}}